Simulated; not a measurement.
{"formula": "Sb2S3", "space_group": "Pnma", "property": "doping limits", "method": {"name": "r²SCAN+rVV10 supercells of the charged native defects, at one k-point, corrected for their size, and set against HSE06's band edges, with the energies of some that come near setting a limit from a larger supercell of 120 atoms", "program": "VASP 6.6.1, with our DFT code for the band edges and the permittivity, and pydefect 0.10.1 for the correction", "known_error": "Where two crystals' limits differed by 0.75 eV or more, the one with the lower value had reached the higher measured carrier density in 26 of 26 p-type pairs, mostly against three oxides, and 36 of 47 n-type ones, and in wide gaps the limits can be too hopeful by 0.7 eV or more."}, "notes": ["The limits are from vacancies of Sb and S; interstitial Sb and S; the antisites S on Sb and Sb on S. Net charges are in brackets, with any spin. With its electrons paired, each is taken at its usual charges. Unpaired electrons are tried where one of those states has a level for them. A listed state needn't be the defect's stable one anywhere in the gap, and at a high charge may include carriers that the host traps beside it. The supercell has 60 atoms, and its images lie 11.2 Å apart. There, at one mean-value k-point, away from Γ, VASP relaxed 47 defect structures with PBEsol, and then, with r²SCAN+rVV10, each defect's best at each charge that it held. A relaxation stops, often at its first step in the second functional, once it is predicted to gain under 4 meV more in the first or 8 meV in the second, and that gain is counted. One that runs out of steps may have up to 50 meV left. The size correction (after Kumagai and Oba) uses a static permittivity of 11 to 124 by axis.", "A limit is the Fermi level at which the first of these native defects costs nothing, and says nothing of whether a dopant dissolves or is shallow.", "The remaining notes are on the crystal's structure and ground state.", "The gap in r²SCAN+rVV10 is typically 20 to 30% too narrow, by our tests."], "caution": "The crystal's structure or ground state is in some doubt; see the notes after the results.", "values": {"host_band_gap_eV": 1.82, "p_type_limit_above_valence_band_eV": 0.28, "n_type_limit_below_conduction_band_eV": 0.51, "growth_for_these_limits": "the best for each doping"}, "structure": {"cell": {"a": 11.472, "b": 3.841, "c": 11.215}, "sites": [["Sb", "4c", 0.029, 0.25, 0.1734], ["Sb", "4c", 0.3525, 0.25, 0.9652], ["S", "4c", 0.0496, 0.25, 0.6224], ["S", "4c", 0.2048, 0.25, 0.3092], ["S", "4c", 0.376, 0.25, 0.5607]], "relaxed_in": "r²SCAN+rVV10", "starting_structure": "a measured one from the Crystallography Open Database"}, "ground_state": {"method": "r²SCAN+rVV10", "program": "our DFT code", "energy_above_hull_meV_per_atom": 0, "magnetic_order": "none"}, "notes_on_the_results": {"notes": ["Aligned by the mean electrostatic potential, HSE06's valence-band top lies 0.21 eV below r²SCAN+rVV10's, and its conduction-band bottom 0.17 eV above r²SCAN+rVV10's, whose gap is 1.45 eV with the supercell's settings. These values leave out spin–orbit coupling, which narrows the ground state's gap by 0.05 eV. The chemical potentials are bounded by the crystal's competing phases, calculated in our DFT code with r²SCAN+rVV10 at 0 K. Any lower form of its own formula is ignored.", "With r²SCAN+rVV10, VASP also relaxed the defects that come within 0.2 eV of setting a limit in a larger supercell, of 120 atoms whose images lie 16.0 Å apart, and corrected them likewise. That changed their energies by +0.83 eV for interstitial Sb (5+), 0.00 eV for the S vacancy (2+), +0.43 eV for interstitial Sb (4+, spin 1/2), +0.11 eV for interstitial Sb (3+) and +0.01 eV for the Sb vacancy (3−). The results include those changes, while the structures and the other defects' energies are the first cell's. The first cell alone gave a p-type limit of 0.29 eV and an n-type limit of 0.52 eV. In our tests, doubling the cell once more moved such defects' pinning levels by 0.03 eV on average, either way, and by 0.16 at most.", "p-type limit: 0.28 eV, counted from the valence-band top into the gap. With the Fermi level there, the S vacancy (2+) costs nothing. By HSE06's edges that is too near the edge to tell whether p-type doping is hindered. This is in the growth that favours p-type doping most, with chemical potentials, counted from the elements at 0 K, of −0.80 eV for Sb and 0.00 eV for S, in equilibrium with elemental S.", "In that growth, with the Fermi level at the valence-band top, the formation energies, in the order in which the donors would pin it, are −0.57 eV for the S vacancy (2+), −0.62 eV for interstitial Sb (5+), −0.33 eV for interstitial Sb (3+), −0.29 eV for interstitial Sb (4+, spin 1/2), 0.71 eV for interstitial Sb (2+, spin 1/2) and 0.35 eV for S on Sb (+). Where a defect costs more at a greater charge, by these energies it never takes that charge with the Fermi level in the gap. Around the S vacancy (2+), its 3 nearest Sb (at first 2.53 to 2.68 Å away) move by 0.2 to 0.6 Å outwards.", "n-type limit: 0.51 eV, counted from the conduction-band bottom into the gap. With the Fermi level there, the Sb vacancy (3−) costs nothing. This is in the growth that favours n-type doping most, with chemical potentials, counted from the elements at 0 K, of 0.00 eV for Sb and −0.53 eV for S, in equilibrium with elemental Sb.", "In that growth, with the Fermi level at the conduction-band bottom, the formation energies, in the order in which the acceptors would pin it, are −1.54 eV for the Sb vacancy (3−), 0.03 eV for the S vacancy (2−), 0.11 eV for Sb on S (−), 0.27 eV for the Sb vacancy (2−, spin 1/2), 0.38 eV for interstitial S (2−), 0.81 eV for the S vacancy (−, spin 1/2) and 1.68 eV for interstitial S (−, spin 1/2). Around the Sb vacancy (3−), its 3 nearest S (at first 2.54 Å away) move by up to 0.4 Å outwards and 0.1 Å inwards.", "A hole or an electron in a wide orbital that is made of a band's own states is taken to move with that band's edge from r²SCAN to HSE06. The formation energies above include that change, which is 0.21 eV for the Sb vacancy (2−, spin 1/2).", "The remaining notes are on the crystal's structure and ground state.", "Only estimates put some other structures of this formula higher, so one may still be lower. They rest partly on a stored DFT result in ABINIT's r²SCAN, shifted by a fit to the scale of our DFT code's r²SCAN+rVV10, and partly on a structure that a learned potential relaxed, and DFT didn't."]}, "run_times": {"this_property": ["Our DFT code, r²SCAN single point, 2 runs (20 atoms): 10 s (20 k-points) and 14 s (90 k-points) on 4 vCPUs.", "Our DFT code, r²SCAN single point with band energies, 6 runs (20 atoms): from 13 s (48 k-points, bands at 4 k-points) to 35 s (20 k-points, bands at 16 k-points) on 4 vCPUs, summing to 2.1 min.", "Our DFT code, HSE06 single point with band energies (20 atoms, 32 k-points, bands at 2 k-points): 1.9 min on 32 vCPUs (AMD EPYC).", "Our DFT code, r²SCAN DFPT Γ-point phonons, permittivity and Born charges with their ground state (20 atoms, 32 k-points, further k-points of its own for the field's response): 2.3 min on 16 vCPUs (AMD EPYC).", "Our DFT code, r²SCAN DFPT Γ-point phonons with their ground state (20 atoms, 126 k-points): 2.0 min on 16 vCPUs (AMD EPYC).", "pydefect, finite-size charge corrections, 65 runs: 2 to 4 s each on 4 vCPUs, summing to 2.9 min.", "Its runs, timed or not, include those on the perfect crystal, and any on an element, but not those behind its hull of competing phases."]}}